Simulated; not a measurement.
{"formula": "MgMnIn4Se8", "space_group": "R3m", "property": "dielectric response", "method": {"name": "PBEsol+U (U = 3.9 eV on Mn) perturbation theory, at 0 K", "program": "dft", "known_error": "In our tests of PBEsol on magnetic insulators, nearly all with a U, the electronic permittivity was typically 17% above the measured one (17 crystals, whose mean errors ran from 5 to 40%), and the static one typically 15% off, mostly too high, and at worst by about 43% (19, many measured at room temperature)."}, "notes": ["HSE06, or a U, can also open a gap in a crystal that is really a metal, and an insulator's response then doesn't apply to it.", "The remaining notes are on the crystal's structure and ground state.", "r²SCAN+rVV10 can give a metal moments that are too large, or that the real one lacks, and can choose the wrong order."], "caution": "The crystal's structure or ground state is in some doubt; see the notes after the results.", "values": {"static_permittivity": null, "electronic_permittivity": null, "ionic_permittivity": null, "refractive_index": null, "principal_refractive_indices": null, "birefringence": null, "reflectance_below_the_gap": null, "electronic_polarisability_Å3_per_formula_unit": null, "static_permittivity_tensor": null, "electronic_permittivity_tensor": null, "born_charges_e": null, "infrared_active_frequencies_cm-1": null, "permittivity_that_each_adds": null, "other_optical_frequencies_cm-1": null, "highest_polar_longitudinal_frequency_cm-1": null}, "structure": {"cell": {"a": 7.992, "c": 19.365}, "sites": [["Mg", "3a", 0, 0, 0], ["Mn", "3a", 0, 0, 0.3754], ["In", "3a", 0, 0, 0.7613], ["In", "9b", 0.1622, 0.8378, 0.2149], ["Se", "3a", 0, 0, 0.1343], ["Se", "3a", 0, 0, 0.6241], ["Se", "9b", 0.1516, 0.8484, 0.4642], ["Se", "9b", 0.1771, 0.8229, 0.9624]], "relaxed_in": "r²SCAN+rVV10", "starting_structure": "a calculated one from the Alexandria database"}, "ground_state": {"method": "r²SCAN+rVV10", "program": "dft", "energy_above_hull_meV_per_atom": 15, "magnetic_order": "antiferromagnetic"}, "notes_on_the_results": {"notes": ["No permittivity is given. In r²SCAN+rVV10 the gap is under 0.3 eV, so the crystal was relaxed again in PBEsol+U, with a U of 3.9 eV on Mn. These results are for that crystal, and the structure that is given is the one from which it began. The new cell is 0.3% larger. In PBEsol+U the crystal has no gap, so it screens a steady field completely.", "The crystal has no gap in r²SCAN+rVV10, and a separate run found one of 0.34 eV in HSE06.", "The remaining notes are on the crystal's structure and ground state.", "The ground state's bands, in r²SCAN+rVV10, touch or overlap only slightly, and that functional can close a real gap."]}, "run_times": {"this_property": ["r²SCAN+U+rVV10 single point, 3 runs (28 atoms, spin-polarised): from 10 s (18 k-points) to 94 s (140 k-points) on 16 vCPUs, summing to 2.4 min.", "r²SCAN+U+rVV10 search for the lowest filling of the orbitals (28 atoms, 4 k-points, spin-polarised, light settings): 64 s on 4 vCPUs (Intel Xeon).", "r²SCAN+U+rVV10 relaxation (28 atoms, 60 k-points, spin-polarised, 5 steps): 1.9 min on 16 vCPUs (Intel Xeon).", "PBEsol+U single point, 2 runs (28 atoms, 18 k-points, spin-polarised): 55 to 65 s each on 4 vCPUs (Intel Xeon).", "PBEsol+U single point (28 atoms, 140 k-points, spin-polarised): 80 s on 16 vCPUs (Intel Xeon).", "PBEsol+U search for the lowest filling of the orbitals (28 atoms, 4 k-points, spin-polarised, light settings): 46 s on 4 vCPUs (Intel Xeon).", "PBEsol+U relaxation (28 atoms, 60 k-points, spin-polarised, 5 steps): 37 s on 16 vCPUs (AMD EPYC).", "PBEsol+U single point with band energies, 3 runs (28 atoms, 140 k-points, spin-polarised): from 1.9 min (bands at 10 k-points) to 5.4 min (bands at 124 k-points) on 16 vCPUs (Intel Xeon), summing to 9.2 min.", "Together these used 4.4 vCPU-hours."]}}